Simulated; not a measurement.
{"formula": "Nb3Sn", "space_group": "Pm-3n", "property": "surface energy and work function", "of": {"face": "(1 1 0)", "termination": "half a plane of Sn, with Nb at 0.94 Å beneath it as cut"}, "method": {"name": "r²SCAN on a slab", "program": "dft", "known_error": "In our r²SCAN tests, work functions were 0.2 eV too low on average and up to 0.7 (37 faces of 16 crystals), and five elements' mean surface energies within 21% of measurement; compounds' are untested."}, "notes": ["The surface stress is rough: in our test on one face of a metal, it went from 0.8 to 1.9 N/m with the mesh and the thickness.", "The cut leaves half of one plane on each side, and a face that ends in a whole plane can have very different values.", "The slab is bare and stoichiometric. A learned potential (PET-OMat) chose its cut and starting positions, from which r²SCAN relaxed it. A reconstruction may have been missed, and no other thickness was tried.", "The values leave out spin–orbit coupling."], "caution": "The crystal's structure or ground state is in some doubt; see the notes after the results.", "structure": {"cell": {"a": 5.304}, "sites": [["Nb", "6c", 0.25, 0, 0.5], ["Sn", "2a", 0, 0, 0]], "relaxed_in": "r²SCAN", "starting_structure": "a measured one from the Crystallography Open Database", "slab": {"atoms": 24, "thickness_A": 11.3, "surface_cell": {"a": 5.3, "b": 7.5, "gamma": 90.0}}}, "values": {"surface_energy_J_per_m2": 2.15, "work_function_eV": 4.44, "tensile_surface_stress_averaged_over_directions_N_per_m": 3.0, "outer_atoms_move_out_from_slab_middle_A": {"Sn": -0.04}}, "ground_state": {"method": "r²SCAN", "program": "dft", "energy_above_hull_meV_per_atom": 0, "magnetic_order": "ferromagnetic", "kind_of_order_is_decided_in_this_method": false}, "notes_on_the_results": {"notes": ["The slab loses the crystal's weak moments, of up to 0.10 μB, so its energy is counted from the crystal without them. A run of one of its faces passed through a lower state, so a slab with moments may be lower.", "The cut breaks 30.2 Nb–Sn (2.97 Å) and 25.1 Nb–Nb (2.65 to 3.25 Å) bonds per nm², for the two new faces together.", "Another cut of this face gives 2.11 J/m², as the mean of its two sides.", "The remaining notes are on the crystal's structure and ground state.", "The magnetic order is undecided, since the lowest states are too close to rank with confidence. DFT often gives a metal weak moments that the real one lacks, so this one's may not be real."]}, "run_times": {"this_property": ["The learned potential PET-OMat, first guess at the structure, which DFT may not use (8 atoms): 8 s on 4 vCPUs (Intel Xeon).", "The learned potential PET-OMat, screening and relaxations of candidate slabs, 3 runs (at most 96 atoms): from 38 s (1 face) to 73 s (8 faces) on 16 vCPUs, summing to 2.5 min.", "r²SCAN relaxation in a fixed cell, 8 runs (spin-polarised, cell with vacuum): from 10 min (24 atoms, 35 k-points, 5 steps) to 24 min (16 atoms, 49 k-points, 7 steps) on 16 vCPUs, summing to 2.1 h.", "r²SCAN single point, 10 runs: from 90 s (24 atoms, 88 k-points, cell with vacuum) to 26 min (16 atoms, 121 k-points, spin-polarised, cell with vacuum) on 16 vCPUs, summing to 76 min.", "r²SCAN single point, 6 runs (8 atoms): from 1.7 min (1,584 k-points) to 12 min (1,584 k-points, spin-polarised) on 4 vCPUs (Intel Xeon), summing to 34 min.", "Together these used 56 vCPU-hours.", "These runs were for 5 cuts of its faces together."]}}